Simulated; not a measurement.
{"formula": "HgCdTe2", "space_group": "P-4m2", "property": "lattice thermal conductivity", "of": {"temperature_K": 600}, "method": {"name": "the phonons' Boltzmann equation with three-phonon, four-phonon and isotope scattering, and wave-like tunnelling between branches, on forces from r²SCAN+rVV10", "program": "The DFT code, phono3py 4.13 and FourPhonon 1.3, with our own scripts for the force constants", "known_error": "In our tests near 300 K, some in PBEsol, crystals that were too anharmonic for this method or had imaginary modes came out at 0.3 to 4 times the measured value."}, "notes": ["The conductivity is the ordered model's. Scattering by disorder is left out, so the disordered alloy's may be several times lower, above all where it mixes unlike masses.", "Wavevectors q are in the reciprocal axes of the conventional cell.", "The values leave out spin–orbit coupling.", "The remaining notes are on the crystal's structure and ground state.", "The ground state's two gaps alone don't show whether spin–orbit coupling has inverted the bands.", "With spin–orbit coupling a gap in r²SCAN+rVV10 is usually too narrow, unless the bands are inverted, so it needn't be nearer the real one than the gap without."], "caution": "Some of these results are doubtful; see the notes after them.", "structure": {"cell": {"a": 4.615, "c": 6.511}, "sites": [["Hg", "1a", 0, 0, 0], ["Cd", "1c", 0.5, 0.5, 0.5], ["Te", "2g", 0, 0.5, 0.2511]], "relaxed_in": "r²SCAN+rVV10", "starting_structure": "an ordered model of a disordered alloy, made by putting other elements into a structure from the Materials Project or the Crystallography Open Database and relaxing it with the learned potential PET-OMat"}, "values": {"conductivity_W_per_m_K": null}, "ground_state": {"method": "r²SCAN+rVV10", "program": "dft", "energy_above_hull_meV_per_atom": 5, "magnetic_order": "none"}, "notes_on_the_results": {"notes": ["The conductivity isn't settled, since in displacements as large as thermal motion's at 600 K the cubic forces are 35.1% of the harmonic ones, and we trust force constants of the lattice at rest only up to 30%. The fitted force constants give no imaginary phonon.", "Its phonons' widths are on average 15.4% of their frequencies, counting none as over 100%, where we trust this perturbation theory only up to 8%. Without four-phonon scattering, whose calculated rates are unsure once they are so high, the mean width would be 7.1%. The solution itself came to 0.39 W/(m K), as a mean over directions. That and the figures below may be far off, and count as no values. In our tests, crystals that were too anharmonic mostly came out at 0.4 to 0.9 times their measured conductivities, but CuI at 4 times. The force constants were fitted to the forces in 128 randomly displaced supercells, with Born charges found by perturbation theory with r²SCAN.", "By direction, the solution came to 0.41 W/(m K) in the plane of a and b, and 0.36 along c.", "The heat capacity is 1.19 MJ/(m³ K). In displacements as large as classical thermal motion's, the cubic forces are 35% of the harmonic ones. The strongest bonds set that figure, which says little of a loosely held atom. Over all the modes, most of which carry little heat, the phonons' widths are on average 15.4% of their frequencies, and would be 7.1% without four-phonon scattering. Four-phonon collisions make 54% of the scattering of those that carry the heat.", "Half of the heat is carried by phonons below 28 cm⁻¹, and nine tenths below 79, in a spectrum that reaches 157 and whose widest gap runs from 106 to 118. Half is carried by free paths of over 3.3 nm, in modes that hold 2.1% of the heat capacity. Half is carried by phonons that are faster than 1.4 km/s, and half by those that live longer than 2.1 ps. These medians follow whichever modes still carry the heat, so more scattering can raise them.", "By frequency, in steps of 10 cm⁻¹ from zero, the shares of the heat are 16, 24, 13, 11, 6, 6, 7, 7 and 5%, with 4% above 90. By branch, counted from the lowest at each wavevector, the first 6 carry 21, 24, 7, 9, 34 and 3%, and the other 6 together 2%.", "These are the 8 modes with the largest shares of the heat on this mesh of 3,757 wavevectors, each with its number of equivalent wavevectors, its frequency, speed and lifetime, and their joint share: branch 1 at q = (1/17, 0, 0), ×4, 4 cm⁻¹, 1.0 km/s, 130 ps, 3.0%; branch 2 at q = (1/17, 0, 0), ×4, 7 cm⁻¹, 1.7 km/s, 39 ps, 2.5%; branch 1 at q = (1/17, 0, 1/13), ×8, 7 cm⁻¹, 1.1 km/s, 50 ps, 2.3%; branch 2 at q = (1/17, 0, 1/13), ×8, 7 cm⁻¹, 1.3 km/s, 34 ps, 2.0%; branch 3 at q = (1/17, 0, 0), ×4, 13 cm⁻¹, 2.9 km/s, 9.0 ps, 1.7%; branch 2 at q = (0, 0, 1/13), ×2, 6 cm⁻¹, 1.5 km/s, 67 ps, 1.5%; branch 1 at q = (0, 0, 1/13), ×2, 6 cm⁻¹, 1.5 km/s, 67 ps, 1.5%; branch 2 at q = (2/17, 0, 1/13), ×8, 12 cm⁻¹, 1.6 km/s, 19 ps, 1.3%. The modes nearest Γ also stand for the longer waves that the mesh misses, so their shares, and those of the lowest frequencies, depend on the mesh. The four-phonon rates are sampled at random, so the lifetime and share of a mode that is scattered mostly that way can be far off.", "It would be 169% higher without four-phonon scattering, the same with one isotope of each element, and 1% lower by relaxation times, which treat every collision as resisting the flow. The rise without four-phonon scattering is more than those collisions' share suggests, partly since it rests on modes with little other scattering, which are sampled coarsely. Tunnelling between modes gives 29% of it, or 0.12 W/(m K), which is left out of the shares of the heat above. Tunnelling isn't calculated again for any figure in grains, with one isotope or without four-phonon scattering. Our own correction for the longest sound waves, which phono3py's mesh samples poorly, gives 6% of the conductivity. In grains of 100 nm, whose walls scatter every phonon, it is 0.36 W/(m K), or 92% as much.", "At 600 K its phonons are strongly damped. Heat then also shifts their frequencies, which is left out, and can change the value by a third or more.", "A separate calculation of its harmonic spectrum, by frozen waves, found no imaginary mode at its own wavevectors.", "The remaining notes are on the crystal's structure and ground state.", "In r²SCAN+rVV10, a gap as narrow as this crystal's is often half the real one, or less."]}, "run_times": {"this_property": ["Drawing of randomly displaced supercells: 1 s on 4 vCPUs (Intel Xeon).", "r²SCAN+rVV10 single point, 132 runs: from 6 s (16 atoms, 3×3×3 k-mesh) to 50 s (32 atoms, 48 k-points) on 16 vCPUs (AMD EPYC), summing to 44 min.", "r²SCAN DFPT permittivity and Born charges with their ground state (4 atoms, 256 k-points, 1,372-point k-mesh for the density and further k-points of its own for the field's response): 79 s on 4 vCPUs (AMD EPYC).", "phono3py and FourPhonon, phonon Boltzmann transport with three-phonon scattering and randomly sampled four-phonon processes, after a fit of force constants to given forces (4 atoms, 3,757 three-phonon q-points): 2.0 min on 16 vCPUs (Intel Xeon).", "Together these used 12 vCPU-hours."]}}